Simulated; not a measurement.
{"formula": "Mg2Mo3O8", "space_group": "P6_3mc", "property": "orbital make-up of the electronic states", "method": {"name": "r²SCAN+U (U = 2.7 eV on Mo), with Löwdin's projections of the states", "program": "our DFT code", "known_error": "In our tests on eleven compounds of Cr to Ni, VASP's U, which acts on other orbitals than our DFT code's, gave the d states 1 to 9 points more of the valence edge, in one made the lowest empty state another band's, and moved the d states' centre up by up to 0.4 eV and the anion's p down by up to 0.6 in the five where those were compared, while another choice of orbitals often changes a share by 10 to 60% of itself."}, "notes": ["Our DFT code projects the states on free atoms' orbitals, made orthogonal by Löwdin's method, and our own script averages over energy, so counts and shares are approximate.", "A shell's centre is the mean energy of the middle 80% of its filled states, over all its element's atoms, and its marks are the means around their 10% and 90% points. Its count includes its share of the bonds, so a formally empty shell has one too.", "What a shell has below the lowest energy that is counted, as in the 2s bands of N, O and F, is left out, so its count can be short.", "Energies are from the valence-band top, and states are counted down to −12 eV. A shell may have gaps between its marks, so its centre is a mean and needn't be a level. Weight in a distant band can pull a mark far out, and the centre too.", "The U lowers the filled states of the shell that it acts on and raises the empty ones, so these figures depend on its size.", "The shares of the highest filled and the lowest empty state are means over any states that are degenerate with them. Those within 0.3 eV can differ, since a flatter band nearby can outweigh that state.", "The rest of the states lies in shells that aren't named, such as most elements' outer s, or in no orbital, as between the atoms. Most metals' empty p shells aren't projected on, so their neighbours' counts and shares take in part of that weight.", "The remaining notes are on the crystal's structure and ground state.", "In our tests on oxides, the gap in r²SCAN with a U missed measured ones by 0.5 eV on average, and was about as often too wide as too narrow.", "A U works against bonds between atoms of Mo or W, and favours moments in their place: in our tests with r²SCAN, it removed the pairs of MoO₂'s measured structure, and took the real La₂Mo₂O₇ from 9 to 67 meV per atom above the hull. This crystal has such bonds, so its energy above the hull is probably too high."], "values": {"filled_shells": {"Mo 4d": {"electrons_per_atom": 3.9, "centre_eV": -3.33, "lower_mark_eV": -6.1, "upper_mark_eV": -0.1}, "O 2p": {"electrons_per_atom": 5.0, "centre_eV": -3.59, "lower_mark_eV": -5.8, "upper_mark_eV": -1.7}}, "shares_within_0.3_eV_of_the_valence_band_top_percent": {"Mo 4d": 69, "O 2p": 28, "the rest": 3}, "shares_within_0.3_eV_of_the_conduction_band_bottom_percent": {"Mo 4d": 66, "O 2p": 29, "the rest": 5}, "shares_of_the_highest_filled_state_percent": {"Mo 4d": 64, "O 2p": 31, "the rest": 5}, "shares_of_the_lowest_empty_state_percent": {"Mo 4d": 62, "O 2p": 31, "the rest": 7}}, "structure": {"cell": {"a": 5.764, "c": 9.909}, "sites": [["Mg", "2b", "1/3", "2/3", 0], ["Mg", "2b", "1/3", "2/3", 0.4347], ["Mo", "6c", 0.1456, 0.8544, 0.6964], ["O", "2a", 0, 0, 0.0532], ["O", "2b", "1/3", "2/3", 0.8021], ["O", "6c", 0.1678, 0.8322, 0.3129], ["O", "6c", 0.4873, 0.5127, 0.5801]], "relaxed_in": "r²SCAN+U (U = 2.7 eV on Mo)", "starting_structure": "a measured one from the Crystallography Open Database"}, "ground_state": {"method": "r²SCAN+U", "program": "our DFT code", "energy_above_hull_meV_per_atom": 68, "magnetic_order": "none"}, "run_times": {"this_property": ["Our DFT code, r²SCAN+U single point with density of states (26 atoms, 75 k-points, 726-point k-mesh for the density of states): 27 s on 16 vCPUs (AMD EPYC)."]}}